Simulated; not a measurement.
{"material": "monolayer HfSe₂ on Sc(0001)", "family": "contacts to monolayer semiconductors", "design": {"channel": "HfSe2", "contact": "Sc", "face": null}, "system": "monolayer HfSe₂ on Sc(0001)", "channel": "HfSe₂", "contact": "Sc", "contact_structure": "hcp", "contact_face": "(0001)", "method": "One unstrained sheet on a slab of the contact, relaxed in r²SCAN+rVV10 by our DFT code, with 0.1 eV of Gaussian smearing, from a structure that the learned potential PET-MAD had chosen and relaxed. The free sheet's HSE06 band edges, with spin–orbit shifts from r²SCAN in VASP, are placed by the electrostatic potential at the sheet's innermost atoms. The values are the cells' weighted mean.", "check_against_measurements": {"summary": "Against published spectra of 18 monolayers on clean conductors (such as those of Bruix et al.), hole barriers were 0.20 eV off (root mean square, and 0.64 at worst), and the change from one channel to another 0.13 eV off, while three monolayer transistors' electron barriers (Xing et al. and Liu et al.) were 0.16 to 0.63 eV under the calculated ones. The change from one contact to another is much less sure: in those spectra it was 0.23 eV off, no better than predicting no change (0.20), and in devices, mostly of thicker flakes that were calculated as one sheet, it was 0.34 eV off against 0.42, a gain that rests on one laboratory's series, with only 5 of 14 large calculated changes measured at half their size or more. One more measured contact gave no result, as its relaxation didn't settle. A later comparison, with one spectrum each of MoSSe, WSSe, PtTe₂, phosphorene, arsenene and PbI₂ (such as that of Sakano et al.), was worse: their hole barriers were 0.38 eV off (0.73 for phosphorene), and a change of channel 0.41 eV, against 0.73 for predicting none. Beyond those, only the dichalcogenides of Mo and W, PtSe₂, InSe and GaSe were compared. The other properties, the metallic compounds and most of the other contacts weren't.", "properties": {"electron barrier": {"bar": "missed, with an error of 0.23 eV in a change of contact in spectra, against 0.20 for predicting no change, though it met the bar in devices and, over all the spectra, for a change of channel", "least_change_taken_as_resolved": "0.45 eV"}, "hole barrier": {"bar": "missed, with an error of 0.23 eV in a change of contact in spectra, against 0.20 for predicting no change, though it met the bar in devices and, over all the spectra, for a change of channel", "least_change_taken_as_resolved": "0.45 eV"}}, "failed": {"a barrier's change between two contacts, against spectra": "an error in a change of 0.23 eV, against a bar of 0.40 and 0.20 for predicting no change, though it beat that against devices"}}, "limits": "This is an ideal, clean and static contact to an undoped sheet, unlike a metal that is evaporated straight onto one. The free sheet's edges are moved rigidly, which leaves out the contact's screening of the gap and the mixing of their states. Barriers read from transistors can be far lower. Only pure Fe, Co and Ni have spin, and no charge density wave is looked for, though a contact's free top layer can relax into one. The sheet can shift one thin slab's work function by up to about 0.3 eV.", "caution": "Some of these results are doubtful; see the notes after them.", "definitions": "The electron barrier is the sheet's conduction edge less the Fermi level, and the hole barrier the Fermi level less its valence edge. The spacing is between the two facing planes of atoms. The work of separation parts the two without letting either relax.", "free_sheet": {"structure": "1T", "lattice_A": [3.754, 3.754], "ionisation_energy_eV": 5.908, "electron_affinity_eV": 4.772}, "values": {"electron_barrier_eV": 0.15, "hole_barrier_eV": 0.986, "work_function_of_slab_underside_eV": 3.68, "vacuum_level_change_on_adding_sheet_eV": 1.089, "rigid_work_of_separation_J_per_m2": 2.095, "spacing_between_outer_planes_A": 2.173}, "cells": [{"contact_thickness": "4 planes", "contact_strains": [-0.0025, -0.0025], "area_A2": 85.45, "weight": 0.5, "values": {"electron_barrier_eV": 0.149, "hole_barrier_eV": 0.987, "work_function_of_slab_underside_eV": 3.681, "vacuum_level_change_on_adding_sheet_eV": 1.087, "rigid_work_of_separation_J_per_m2": 2.088, "spacing_between_outer_planes_A": 2.173}, "largest_force_eV_per_A": 0.019, "structure_from_learned_potential": {"cell_A": [[-1.877, 9.754, 0.0], [-7.509, -6.503, 0.0], [0.0, 0.0, 27.104]], "symbols": ["Hf", "Se", "Se", "Hf", "Se", "Se", "Hf", "Se", "Se", "Hf", "Se", "Se", "Hf", "Se", "Se", "Hf", "Se", "Se", "Hf", "Se", "Se", "Sc", "Sc", "Sc", "Sc", "Sc", "Sc", "Sc", "Sc", "Sc", "Sc", "Sc", "Sc", "Sc", "Sc", "Sc", "Sc", "Sc", "Sc", "Sc", "Sc", "Sc", "Sc", "Sc", "Sc", "Sc", "Sc", "Sc", "Sc", "Sc", "Sc", "Sc", "Sc", "Sc", "Sc", "Sc", "Sc"], "positions_A": [[-13.774, -4.332, 18.559], [-13.734, -2.164, 20.097], [-11.88, -3.414, 16.85], [-15.544, -1.011, 18.601], [-15.653, 1.17, 20.058], [-13.82, 0.11, 16.806], [-11.933, -1.084, 18.452], [-11.898, 1.088, 19.976], [-10.086, -0.089, 16.81], [-13.765, 2.202, 18.457], [-13.798, 4.304, 20.104], [-11.787, 3.242, 16.811], [-8.254, -1.015, 18.601], [-8.162, 1.125, 20.099], [-6.414, 0.074, 16.845], [-9.999, 2.147, 18.457], [-9.949, 4.299, 20.06], [-8.005, 3.351, 16.848], [-11.897, 5.29, 18.608], [-11.968, 7.552, 20.054], [-10.026, 6.504, 17.049], [-1.099, 6.492, 14.599], [-3.728, 4.455, 14.637], [-0.624, 3.252, 14.436], [-6.259, 2.171, 14.892], [-3.196, 1.222, 14.597], [-0.12, -0.037, 14.64], [-5.539, -1.168, 14.641], [-4.378, 7.585, 14.975], [-6.969, 5.29, 14.597], [-7.509, -1.445, 12.132], [-2.503, 2.89, 12.132], [-6.883, -4.697, 12.132], [-5.006, 0.722, 12.132], [-1.877, -0.361, 12.132], [-8.135, 1.806, 12.132], [-4.38, -2.529, 12.132], [-3.129, 6.142, 12.132], [-5.632, 3.974, 12.132], [-1.252, 6.503, 9.532], [-3.754, 4.335, 9.532], [-0.626, 3.252, 9.532], [-6.257, 2.168, 9.532], [-3.129, 1.084, 9.532], [0.0, 0.0, 9.532], [-5.632, -1.084, 9.532], [-4.38, 7.587, 9.532], [-6.883, 5.419, 9.532], [-7.509, -1.445, 7.0], [-2.503, 2.89, 7.0], [-6.883, -4.697, 7.0], [-5.006, 0.722, 7.0], [-1.877, -0.361, 7.0], [-8.135, 1.806, 7.0], [-4.38, -2.529, 7.0], [-3.129, 6.142, 7.0], [-5.632, 3.974, 7.0]]}, "structure_after_dft": {"cell_A": [[-1.877, 9.754, 0.0], [-7.509, -6.503, 0.0], [0.0, 0.0, 27.104]], "symbols": ["Hf", "Se", "Se", "Hf", "Se", "Se", "Hf", "Se", "Se", "Hf", "Se", "Se", "Hf", "Se", "Se", "Hf", "Se", "Se", "Hf", "Se", "Se", "Sc", "Sc", "Sc", "Sc", "Sc", "Sc", "Sc", "Sc", "Sc", "Sc", "Sc", "Sc", "Sc", "Sc", "Sc", "Sc", "Sc", "Sc", "Sc", "Sc", "Sc", "Sc", "Sc", "Sc", "Sc", "Sc", "Sc", "Sc", "Sc", "Sc", "Sc", "Sc", "Sc", "Sc", "Sc", "Sc"], "positions_A": [[-13.776, -4.335, 18.586], [-13.737, -2.166, 20.085], [-11.904, -3.423, 16.849], [-15.538, -0.998, 18.583], [-15.637, 1.196, 20.008], [-13.864, 0.132, 16.781], [-11.971, -1.053, 18.398], [-11.898, 1.084, 19.95], [-10.088, -0.139, 16.781], [-13.717, 2.214, 18.404], [-13.796, 4.301, 20.089], [-11.745, 3.262, 16.786], [-8.278, -1.025, 18.583], [-8.163, 1.117, 20.088], [-6.41, 0.091, 16.848], [-10.01, 2.088, 18.4], [-9.931, 4.262, 20.007], [-7.992, 3.33, 16.849], [-11.882, 5.276, 18.588], [-12.007, 7.547, 20.007], [-10.025, 6.502, 17.067], [-1.103, 6.517, 14.603], [-3.733, 4.435, 14.644], [-0.624, 3.252, 14.485], [-6.26, 2.167, 14.83], [-3.217, 1.206, 14.6], [-0.099, -0.031, 14.64], [-5.558, -1.153, 14.644], [-4.384, 7.587, 15.057], [-6.945, 5.281, 14.601], [-7.509, -1.445, 12.148], [-2.503, 2.89, 12.148], [-6.883, -4.697, 12.148], [-5.006, 0.722, 12.148], [-1.877, -0.361, 12.148], [-8.135, 1.806, 12.148], [-4.38, -2.529, 12.148], [-3.129, 6.142, 12.148], [-5.632, 3.974, 12.148], [-1.252, 6.503, 9.542], [-3.754, 4.335, 9.542], [-0.626, 3.252, 9.542], [-6.257, 2.168, 9.542], [-3.129, 1.084, 9.542], [0.0, 0.0, 9.542], [-5.632, -1.084, 9.542], [-4.38, 7.587, 9.542], [-6.883, 5.419, 9.542], [-7.509, -1.445, 7.004], [-2.503, 2.89, 7.004], [-6.883, -4.697, 7.004], [-5.006, 0.722, 7.004], [-1.877, -0.361, 7.004], [-8.135, 1.806, 7.004], [-4.38, -2.529, 7.004], [-3.129, 6.142, 7.004], [-5.632, 3.974, 7.004]]}}, {"contact_thickness": "5 planes", "contact_strains": [-0.0025, -0.0025], "area_A2": 85.45, "weight": 0.5, "values": {"electron_barrier_eV": 0.15, "hole_barrier_eV": 0.986, "work_function_of_slab_underside_eV": 3.678, "vacuum_level_change_on_adding_sheet_eV": 1.091, "rigid_work_of_separation_J_per_m2": 2.103, "spacing_between_outer_planes_A": 2.173}, "largest_force_eV_per_A": 0.022, "structure_from_learned_potential": {"cell_A": [[-1.877, 9.754, 0.0], [-7.509, -6.503, 0.0], [0.0, 0.0, 29.752]], "symbols": ["Hf", "Se", "Se", "Hf", "Se", "Se", "Hf", "Se", "Se", "Hf", "Se", "Se", "Hf", "Se", "Se", "Hf", "Se", "Se", "Hf", "Se", "Se", "Sc", "Sc", "Sc", "Sc", "Sc", "Sc", "Sc", "Sc", "Sc", "Sc", "Sc", "Sc", "Sc", "Sc", "Sc", "Sc", "Sc", "Sc", "Sc", "Sc", "Sc", "Sc", "Sc", "Sc", "Sc", "Sc", "Sc", "Sc", "Sc", "Sc", "Sc", "Sc", "Sc", "Sc", "Sc", "Sc", "Sc", "Sc", "Sc", "Sc", "Sc", "Sc", "Sc", "Sc", "Sc"], "positions_A": [[-9.913, 0.075, 21.249], [-10.02, 2.256, 22.707], [-8.188, 1.195, 19.455], [-12.008, 3.322, 21.25], [-11.915, 5.464, 22.747], [-10.169, 4.41, 19.494], [-8.131, 3.288, 21.104], [-8.165, 5.389, 22.752], [-6.154, 4.328, 19.458], [-10.018, 6.507, 21.208], [-9.978, 8.677, 22.743], [-8.125, 7.426, 19.499], [-4.366, 3.234, 21.103], [-4.316, 5.384, 22.708], [-2.371, 4.438, 19.496], [-6.264, 6.375, 21.255], [-6.336, 8.637, 22.702], [-4.394, 7.591, 19.698], [-8.177, 9.758, 21.101], [-8.141, 11.929, 22.624], [-6.33, 10.752, 19.458], [-1.337, 6.374, 17.246], [-3.872, 4.299, 17.289], [-0.625, 3.255, 17.538], [-6.254, 2.167, 17.623], [-2.974, 1.074, 17.249], [0.095, -0.082, 17.29], [-5.605, -0.963, 17.287], [-4.379, 7.588, 17.084], [-6.949, 5.558, 17.246], [-7.509, -1.445, 14.78], [-2.503, 2.89, 14.78], [-6.883, -4.697, 14.78], [-5.006, 0.722, 14.78], [-1.877, -0.361, 14.78], [-8.135, 1.806, 14.78], [-4.38, -2.529, 14.78], [-3.129, 6.142, 14.78], [-5.632, 3.974, 14.78], [-1.252, 6.503, 12.153], [-3.754, 4.335, 12.153], [-0.626, 3.252, 12.153], [-6.257, 2.168, 12.153], [-3.129, 1.084, 12.153], [0.0, 0.0, 12.153], [-5.632, -1.084, 12.153], [-4.38, 7.587, 12.153], [-6.883, 5.419, 12.153], [-7.509, -1.445, 9.531], [-2.503, 2.89, 9.531], [-6.883, -4.697, 9.531], [-5.006, 0.722, 9.531], [-1.877, -0.361, 9.531], [-8.135, 1.806, 9.531], [-4.38, -2.529, 9.531], [-3.129, 6.142, 9.531], [-5.632, 3.974, 9.531], [-1.252, 6.503, 7.0], [-3.754, 4.335, 7.0], [-0.626, 3.252, 7.0], [-6.257, 2.168, 7.0], [-3.129, 1.084, 7.0], [0.0, 0.0, 7.0], [-5.632, -1.084, 7.0], [-4.38, 7.587, 7.0], [-6.883, 5.419, 7.0]]}, "structure_after_dft": {"cell_A": [[-1.877, 9.754, 0.0], [-7.509, -6.503, 0.0], [0.0, 0.0, 29.752]], "symbols": ["Hf", "Se", "Se", "Hf", "Se", "Se", "Hf", "Se", "Se", "Hf", "Se", "Se", "Hf", "Se", "Se", "Hf", "Se", "Se", "Hf", "Se", "Se", "Sc", "Sc", "Sc", "Sc", "Sc", "Sc", "Sc", "Sc", "Sc", "Sc", "Sc", "Sc", "Sc", "Sc", "Sc", "Sc", "Sc", "Sc", "Sc", "Sc", "Sc", "Sc", "Sc", "Sc", "Sc", "Sc", "Sc", "Sc", "Sc", "Sc", "Sc", "Sc", "Sc", "Sc", "Sc", "Sc", "Sc", "Sc", "Sc", "Sc", "Sc", "Sc", "Sc", "Sc", "Sc"], "positions_A": [[-9.902, 0.087, 21.209], [-10.005, 2.282, 22.632], [-8.229, 1.216, 19.406], [-12.032, 3.315, 21.21], [-11.917, 5.455, 22.714], [-10.164, 4.428, 19.473], [-8.083, 3.299, 21.028], [-8.164, 5.386, 22.715], [-6.113, 4.347, 19.41], [-10.02, 6.504, 21.211], [-9.98, 8.673, 22.711], [-8.149, 7.416, 19.474], [-4.377, 3.174, 21.026], [-4.297, 5.348, 22.632], [-2.358, 4.416, 19.473], [-6.251, 6.359, 21.213], [-6.374, 8.631, 22.632], [-4.391, 7.588, 19.695], [-8.214, 9.787, 21.023], [-8.143, 11.923, 22.576], [-6.332, 10.702, 19.406], [-1.314, 6.368, 17.228], [-3.852, 4.306, 17.267], [-0.628, 3.251, 17.454], [-6.261, 2.169, 17.68], [-2.981, 1.096, 17.229], [0.072, -0.069, 17.27], [-5.609, -0.986, 17.271], [-4.379, 7.587, 17.116], [-6.969, 5.541, 17.226], [-7.509, -1.445, 14.78], [-2.503, 2.89, 14.78], [-6.883, -4.697, 14.78], [-5.006, 0.722, 14.78], [-1.877, -0.361, 14.78], [-8.135, 1.806, 14.78], [-4.38, -2.529, 14.78], [-3.129, 6.142, 14.78], [-5.632, 3.974, 14.78], [-1.252, 6.503, 12.188], [-3.754, 4.335, 12.188], [-0.626, 3.252, 12.188], [-6.257, 2.168, 12.188], [-3.129, 1.084, 12.188], [0.0, 0.0, 12.188], [-5.632, -1.084, 12.188], [-4.38, 7.587, 12.188], [-6.883, 5.419, 12.188], [-7.509, -1.445, 9.569], [-2.503, 2.89, 9.569], [-6.883, -4.697, 9.569], [-5.006, 0.722, 9.569], [-1.877, -0.361, 9.569], [-8.135, 1.806, 9.569], [-4.38, -2.529, 9.569], [-3.129, 6.142, 9.569], [-5.632, 3.974, 9.569], [-1.252, 6.503, 7.039], [-3.754, 4.335, 7.039], [-0.626, 3.252, 7.039], [-6.257, 2.168, 7.039], [-3.129, 1.084, 7.039], [0.0, 0.0, 7.039], [-5.632, -1.084, 7.039], [-4.38, 7.587, 7.039], [-6.883, 5.419, 7.039]]}}], "notes_on_the_results": {"notes": ["in the slab's own method the sheet's conduction edge lies at −0.02 eV from the Fermi level, so with 0.1 eV of smearing electrons enter that band and hold the Fermi level there; the electron barrier uses HSE06's edge with its spin–orbit shift, which lies at +0.17 eV from that one", "the sheet is bound by over 2 J/m², so mixed states probably fill its gap, and the barriers only say where the free sheet's edges would lie"]}, "run_times": ["starting structure from the learned potential PET-MAD, 2 runs (57 to 66 atoms): 44 to 84 s each on 16 vCPUs (AMD EPYC).", "r²SCAN+rVV10 relaxation in our DFT code, 2 runs (57 to 66 atoms): 203 to 404 s each on 16 vCPUs (AMD EPYC, Intel Xeon).", "r²SCAN+rVV10 single point in our DFT code, 2 runs (57 to 66 atoms): 226 to 322 s each on 16 vCPUs (AMD EPYC).", "r²SCAN+rVV10 single points on the whole and its two parts in our DFT code, 2 runs (57 to 66 atoms): 256 to 276 s each on 16 vCPUs (AMD EPYC)."]}